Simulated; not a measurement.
{"formula": "NaTlPdF6", "space_group": "P4_2nm", "property": "magnetic ground state among collinear orders", "method": {"name": "r²SCAN", "program": "dft", "known_error": "On insulators without a U in our tests, it told rightly whether a magnet has a net moment or is an antiferromagnet in 124 of 135, missed measured ordered moments by 0.4 μB on average, and gave an order to 9 of 22 that really have none. Its competing phases and elements may have used any of our builds. Put on one zero, their energies agreed within 0.13 meV per atom in nine of ten, but about one magnetic run in fifty ended in another state."}, "notes": ["The moments are spins alone, and a site's is that within a sphere whose radius is about 0.4 of its atom's shortest bond.", "A label such as F1 counts that element's sites, in the structure's order.", "The values with spin–orbit coupling rest on a further run, with no atom moved and the spins started along c. All the others leave it out."], "caution": "Some of these results are doubtful; see the notes after them.", "structure": {"cell": {"a": 5.066, "c": 10.329}, "sites": [["Na", "2a", 0, 0, 0], ["Tl", "2a", 0, 0, 0.3332], ["Pd", "2a", 0, 0, 0.6669], ["F", "4c", 0.1877, 0.1877, 0.5004], ["F", "4c", 0.1964, 0.1964, 0.8279], ["F", "4c", 0.198, 0.198, 0.1727]], "relaxed_in": "r²SCAN", "starting_structure": "a calculated one from the Alexandria database"}, "values": {"magnetic_order": "antiferromagnetic", "kind_of_order_is_decided_in_this_method": true, "net_moment_μB_per_formula_unit": 0.0, "site_moments_μB": {"Pd": [1.42, -1.42], "F1": [0.07, -0.07], "F2": [0.06, -0.06], "F3": [0.06, -0.06]}, "with_spin_orbit": {"sizes_of_spin_moments_μB": {"Pd": 1.41}}, "without_it_on_the_same_k_points": {"sizes_of_spin_moments_μB": {"Pd": 1.42}}, "list_of_orders": [{"order": "the ground state's order (spins opposed in half of the Pd–Pd pairs at 5.07 Å and half at 6.29 Å)", "energy_meV_per_magnetic_atom": -6.4}, {"order": "spins opposed in all of the Pd–Pd pairs at 5.07 Å and half at 6.29 Å", "energy_meV_per_magnetic_atom": -3.8}, {"order": "parallel spins", "energy_meV_per_magnetic_atom": 0}, {"order": "spins opposed in none of the Pd–Pd pairs at 5.07 Å and half at 6.29 Å", "energy_meV_per_magnetic_atom": 0.5}]}, "ground_state": {"method": "r²SCAN", "program": "dft", "energy_above_hull_meV_per_atom": 19}, "notes_on_the_results": {"notes": ["By their coarse meshes of k-points, the list's energies can be several meV off.", "Spins are opposed in half of the Pd–Pd pairs at 5.07 Å and in half at 6.29 Å. The spins form (100) layers 2.5 Å apart, two up and two down.", "This is the lowest state found from eight collinear starts. The list's distances and energies, per Pd, are from rougher runs with fewer k-points, on the structure relaxed from parallel spins. With the full k-points, and relaxed only where that promised a gain, this state lies 6.4 meV per Pd below parallel spins. Relaxing this order promised next to no gain, so its structure is the one to which the parallel start relaxed. The list leaves out further states, from +0.9 up.", "Without a U, the gap in r²SCAN of a compound with moments on an open d shell can be several times too narrow."]}}